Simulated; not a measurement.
{"formula": "Zr2Fe3Al", "space_group": "R-3m", "property": "magnetic moments under pressure", "method": {"name": "r²SCAN, from cells of slightly less and more volume with the shape and atoms relaxed, at 0 K", "program": "dft", "known_error": "In our tests of r²SCAN on three strongly magnetic metals, the net moment's fall with pressure was within 12% of the measured one in two of them, but three times too small in YFe₂, and in 29 crystals whose d ln m/d ln V was 1 or more, another meta-GGA found no magnetic order in half, and typically differed by a factor of two in the rest."}, "notes": ["The remaining notes are on the crystal's structure and ground state.", "r²SCAN puts the magnetic metals Cr, Fe and Co too low in energy beside many of their compounds, so one that has been made can seem unstable, most of all where that element is among its competing phases.", "r²SCAN can give a metal moments that are too large, or that the real one lacks, and can choose the wrong order."], "caution": "The crystal's structure or ground state is in some doubt; see the notes after the results.", "structure": {"cell": {"a": 5.037, "c": 12.55}, "sites": [["Zr", "6c", 0, 0, 0.378], ["Fe", "9d", 0.5, 0, 0.5], ["Al", "3a", 0, 0, 0]], "relaxed_in": "r²SCAN", "starting_structure": "a calculated one from the Alexandria database"}, "values": {"log_moment_slope_with_log_volume": 1.26, "hydrostatic_bulk_modulus_GPa": 130}, "ground_state": {"method": "r²SCAN", "program": "dft", "energy_above_hull_meV_per_atom": 15, "magnetic_order": "antiferromagnetic"}, "notes_on_the_results": {"notes": ["With 2% less and more volume (steps of 0.02 in ln V), and the shape and atoms relaxed, in the same magnetic order, the pressure changes by +2.72 and −2.49 GPa, which is a bulk modulus of 130 GPa. Each 1% of volume changes a by 0.32% and c by 0.37%.", "The integral of the spin density's size, which is 1.51 μB per atom, changes by −2.53% when squeezed and by +2.51% when stretched, so d ln m/d ln V is 1.26.", "The remaining notes are on the crystal's structure and ground state.", "The crystal lies 15 meV per atom above another structure of this formula, one from the Materials Project in space group P6_3/mmc."]}, "run_times": {"this_property": ["r²SCAN relaxation in a fixed cell, 5 runs (12 atoms, 500 k-points, spin-polarised): from 22 s to 30 s (both of those: 3 steps) on 16 vCPUs (Intel Xeon), summing to 2.0 min."]}}